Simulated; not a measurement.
{"formula": "RbK2ZnH5", "space_group": "I4/mcm", "property": "relaxed structure and formation energy", "method": {"name": "r²SCAN", "program": "dft", "known_error": "On compounds other than oxides and halides in our tests, it missed measured formation enthalpies by 0.06 eV per atom and volumes by 1.6% on average. Its competing phases and elements may have used any of our builds. Put on one zero, their energies agreed within 0.13 meV per atom in nine of ten, but about one magnetic run in fifty ended in another state."}, "notes": ["A learned potential took the relaxation's first steps, and DFT finished it. No distortion of lower symmetry was looked for, except any that an order of spins or orbitals brings, so the crystal may be unstable against one.", "The hull is built from a list of measured and predicted phases of these elements, in the same method. Most of those were relaxed by a learned potential and then loosely by DFT, which in a few left the potential's cell as it was.", "The formation energy leaves out zero-point energy, which matters with so much hydrogen.", "A label such as H1 counts that element's sites, in the structure's order.", "The formation energy is relative to bcc Rb, bcc K, hcp Zn and H₂ molecules.", "Our list of phases has no other structure of this formula, so none was compared.", "The gap in r²SCAN is typically 20 to 30% too narrow, by our tests."], "values": {"formation_energy_eV_per_atom": -0.319, "energy_above_hull_meV_per_atom": 0, "cohesive_energy_eV_per_atom": 2.05, "band_gap_eV": 3.88, "gap_is_direct": false, "least_direct_gap_eV": 3.93, "density_g_per_cm3": 2.41, "volume_Å3_per_atom": 17.95, "magnetic_order": "none", "dimensions_of_bonding": 3, "is_polar": false, "nearest_neighbours_Å": {"Zn–H": 1.65, "K–H": 2.77, "Rb–H": 2.84}, "neighbours": {"Rb": "10 H (2 at 2.84 and 8 at 3.15 Å)", "K": "8 H (2 at 2.77, 2 at 2.81 and 4 at 2.96 Å)", "Zn": "4 H at 1.65 Å [ZnH₄ tetrahedron]", "H1": "4 K at 2.77 Å and 2 Rb at 2.84 Å", "H2": "1 Zn at 1.65 Å, 3 K (1 at 2.81 and 2 at 2.96 Å) and 2 Rb at 3.15 Å"}, "shortest_distances_of_other_pairs_Å": {"K–Zn": 3.42, "Rb–Zn": 3.77, "K–K": 3.81, "Rb–K": 3.97}, "lowest_mixture_of_other_formulas": [{"formula": "K3ZnH5", "space_group": "I4/mcm", "share_of_atoms": 0.5, "formation_energy_eV_per_atom": -0.32, "structure_is_from": "the Materials Project"}, {"formula": "Rb2ZnH4", "space_group": "Pnma", "share_of_atoms": 0.389, "formation_energy_eV_per_atom": -0.325, "structure_is_from": "the Materials Project"}, {"formula": "KH", "space_group": "Fm-3m", "share_of_atoms": 0.111, "formation_energy_eV_per_atom": -0.292, "structure_is_from": "the Materials Project"}], "energy_above_that_mixture_meV_per_atom": 0}, "structure": {"cell": {"a": 7.545, "c": 11.351}, "sites": [["Rb", "4a", 0, 0, 0.25], ["K", "8h", 0.1785, 0.6785, 0], ["Zn", "4b", 0, 0.5, 0.25], ["H", "4c", 0, 0, 0], ["H", "16l", 0.1232, 0.6232, 0.3375]], "relaxed_in": "r²SCAN", "before_relaxation": {"source": "a calculated one from the Alexandria database", "space_group": "I4/mcm", "cell": {"a": 7.56, "c": 11.401}, "sites": [["Rb", "4a", 0, 0, 0.25], ["K", "8h", 0.1793, 0.6793, 0], ["Zn", "4b", 0, 0.5, 0.25], ["H", "4c", 0, 0, 0], ["H", "16l", 0.1243, 0.6243, 0.3383]]}}, "notes_on_the_results": {"notes": ["No moments survive from a start with parallel spins.", "The band gap is indirect, from Γ to a point near k = (0.27, 0, 0). At their nearest, the two edges' k-points lie 0.22 Å⁻¹ apart. The least direct gap lies at a point near k = (0.2, 0, 0). Here k is in the reciprocal axes of the conventional cell."]}, "run_times": {"relaxation_and_ground_state": ["The learned potential PET-MAD, first guess at the structure, which DFT may not use (18 atoms): 10 s on 4 vCPUs (Intel Xeon).", "r²SCAN single point, 2 runs (18 atoms): 10 s (3×3×3 k-mesh, spin-polarised) and 10 s (5×5×5 k-mesh) on 4 vCPUs (Intel Xeon).", "r²SCAN relaxation (18 atoms, 3×3×3 k-mesh, 5 steps): 11 s on 4 vCPUs (Intel Xeon).", "r²SCAN single point with band energies (18 atoms, 3×3×3 k-mesh, bands at 42 k-points): 9 s on 16 vCPUs (Intel Xeon).", "r²SCAN single point with band energies (18 atoms, 3×3×3 k-mesh, bands at 12 k-points): 16 s on 4 vCPUs (Intel Xeon).", "Together these used 6.2 vCPU-minutes."]}}